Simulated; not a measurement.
{"formula": "Mn(NH3)2Br2", "space_group": "C2/m", "property": "refractive index and optical absorption", "method": {"name": "r²SCAN+U+rVV10 by independent particles, moved to HSE06's gap, without excitons, local fields, phonons or spin–orbit coupling", "program": "dft", "known_error": "We have no test on magnets, and in our tests on 54 other crystals with direct gaps over 1.2 eV, it missed the refractive index measured below the gap by 3% on average."}, "notes": ["In a magnet one shift for all transitions is crude, and those within an ion's own shell, which colour many such crystals, are missing. Local fields would lower the index and the absorption most for light polarised perpendicular to its chains.", "The onsets share the error of HSE06's gap. We have no test on such salts of divalent manganese, and in our tests on ten ionic halides without moments, to which it gave 4 to 6 eV, HSE06 was 1.1 to 2.6 eV narrower than the measured band gap.", "The remaining notes are on the crystal's structure and ground state.", "In our tests on oxides of divalent Mn or Ni, the gap in r²SCAN with a U was mostly too narrow, by up to 1.8 eV.", "r²SCAN+U+rVV10 can choose the wrong magnetic order, or give one to a crystal that really has none."], "structure": {"cell": {"a": 8.384, "b": 8.329, "c": 3.996, "beta": 90.6}, "sites": [["Mn", "2a", 0, 0, 0], ["N", "4i", 0.2597, 0, 0.0053], ["H", "4i", 0.3084, 0, 0.7732], ["H", "8j", 0.1935, 0.4023, 0.8746], ["Br", "4h", 0, 0.2289, 0.5]], "relaxed_in": "r²SCAN+U+rVV10 (U = 1.7 eV on Mn)", "starting_structure": "a guess, made by putting other elements into another crystal's structure, and relaxing or resizing it with learned potentials"}, "values": {"refractive_index_at_long_wavelengths": 1.75, "electronic_permittivity": 3.07, "refractive_index_at_589_nm": 1.78, "refractive_index_at_589_nm_by_polarisation": {"at 9° from a": 1.72, "along b": 1.81, "nearly perpendicular to the ab plane": 1.82}, "birefringence_at_long_wavelengths": 0.094, "birefringence_at_589_nm": 0.102, "abbe_number": 36, "onset_of_direct_absorption_at_1_per_μm_eV": 5.06, "onset_above_band_gap_eV": 0.62, "onset_of_direct_absorption_at_10_per_μm_eV": 5.14, "direct_absorption_at_589_nm_per_μm": 0, "efficiency_of_an_ideal_solar_cell_0.5_μm_thick_by_direct_absorption_percent": 0.0}, "ground_state": {"method": "r²SCAN+U+rVV10", "program": "dft", "energy_above_hull_meV_per_atom": 0, "magnetic_order": "antiferromagnetic"}, "notes_on_the_results": {"notes": ["Every transition is moved up by 0.82 eV, which makes the least direct gap 4.73 eV, as in HSE06. The band gap in HSE06 is 4.44 eV, and without phonons nothing is absorbed between the two.", "The transition across r²SCAN+U+rVV10's least direct gap is forbidden or nearly so: its Kane energy 2|p|²/m is under 0.01 eV. The first transition at that point whose mean Kane energy is 1 eV or more lies 0.77 eV higher.", "Direct absorption that is under 1 per μm, but can still matter in a thick piece, begins at the least direct gap of 4.73 eV.", "Some polarisation reaches 1 per μm at 5.04 eV, and at 5.21 eV all of them do, a spread of 0.16 eV. The first polarisation lies along c and the last perpendicular to the bc plane, 86° apart.", "Up to 12 eV, the mean ε₂, smoothed by 0.1 eV, has peaks of 0.34 at 5.2 eV, 3.8 at 7.3 eV, 4.6 at 8.9 eV and 3.3 at 11.2 eV."]}, "run_times": {"this_property": ["HSE06 single point with band energies (22 atoms, 30 k-points, bands at 4 k-points, spin-polarised): 15 s on 16 vCPUs (AMD EPYC).", "r²SCAN+U+rVV10 single point with independent-particle optics (22 atoms, 150 k-points, 75-point k-mesh for the optics, 117 bands, k·p interpolation between the k-points, spin-polarised): 58 s on 16 vCPUs (Intel Xeon).", "r²SCAN+U+rVV10 single point with independent-particle optics (22 atoms, 150 k-points, 1 k-point for the optics, 47 empty bands, spin-polarised): 25 s on 16 vCPUs (AMD EPYC).", "Together these used 26 vCPU-minutes."]}}